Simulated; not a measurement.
{"formula": "CaMnGe2O7", "space_group": "C2", "property": "refractive index and optical absorption", "method": {"name": "r²SCAN+U by independent particles, moved to HSE06's gap, without excitons, local fields, phonons or spin–orbit coupling", "program": "dft", "known_error": "We have no test on magnets, and in our tests on 54 other crystals with direct gaps over 1.2 eV, it missed the refractive index measured below the gap by 3% on average."}, "notes": ["In a magnet one shift for all transitions is crude, and those within an ion's own shell, which colour many such crystals, are missing.", "The onsets share the error of HSE06's gap. In our tests on 44 magnetic insulators of 3d metals, HSE06 missed the measured gap, mostly an edge of absorption, by 0.7 eV on average, and was usually too wide.", "Coordinates of k are in the reciprocal axes of the conventional cell.", "The remaining notes are on the crystal's structure and ground state.", "In our tests on oxides, the gap in r²SCAN with a U missed measured ones by 0.5 eV on average, and was about as often too wide as too narrow.", "r²SCAN+U can choose the wrong magnetic order, or give one to a crystal that really has none."], "caution": "The crystal's structure or ground state is in some doubt; see the notes after the results.", "structure": {"cell": {"a": 6.794, "b": 8.246, "c": 4.703, "beta": 99.88}, "sites": [["Ca", "2a", 0, 0, 0], ["Mn", "2a", 0, 0.599, 0], ["Ge", "4c", 0.2238, 0.2663, 0.4265], ["O", "2b", 0, 0.1752, 0.5], ["O", "4c", 0.1113, 0.7757, 0.2464], ["O", "4c", 0.1796, 0.4443, 0.2268], ["O", "4c", 0.2081, 0.6077, 0.786]], "relaxed_in": "r²SCAN+U (U = 1.7 eV on Mn)", "starting_structure": "a calculated one from the Alexandria database"}, "values": {"refractive_index_at_long_wavelengths": 2.03, "electronic_permittivity": 4.11, "refractive_index_at_589_nm": 2.12, "refractive_index_at_589_nm_by_polarisation": {"at 38° from a": 2.06, "at 47° from c": 2.14, "along b": 2.15}, "birefringence_at_long_wavelengths": 0.066, "birefringence_at_589_nm": 0.093, "abbe_number": 13, "onset_of_direct_absorption_at_1_per_μm_eV": 2.97, "onset_above_band_gap_eV": 0.27, "onset_of_direct_absorption_at_10_per_μm_eV": 3.63, "direct_absorption_at_589_nm_per_μm": 0, "efficiency_of_an_ideal_solar_cell_0.5_μm_thick_by_direct_absorption_percent": 4.7}, "ground_state": {"method": "r²SCAN+U", "program": "dft", "energy_above_hull_meV_per_atom": 84, "magnetic_order": "ferromagnetic", "kind_of_order_is_decided_in_this_method": false}, "notes_on_the_results": {"notes": ["Every transition is moved up by 1.24 eV, which makes the least direct gap 2.86 eV, as in HSE06. The band gap in HSE06 is 2.70 eV, and without a phonon or the flip of a spin nothing is absorbed between the two.", "The transition across r²SCAN+U's least direct gap, at the zone-boundary point k = (0, 1, 0.5), is forbidden or nearly so: its Kane energy 2|p|²/m is under 0.01 eV. The first transition at that point whose mean Kane energy is 1 eV or more lies 2.34 eV higher.", "Some polarisation reaches 1 per μm at 2.92 eV, and at 3.21 eV all of them do, a spread of 0.29 eV. The first polarisation lies at 30° from a and the last at 40° from a, 70° apart.", "Up to 10 eV, the mean ε₂, smoothed by 0.1 eV, has peaks of 2.4 at 4.2 eV, 3.4 at 5.3 eV, 3.8 at 6.0 eV and 2.8 at 7.1 eV.", "Sunlight (AM1.5G) offers 4.0 mA/cm² above the band gap of 2.70 eV, of which a film 500 nm thick on a mirror, with no reflection at its front, absorbs 2.1 by direct transitions. With only the radiative loss of a perfect absorber with that gap, a film's efficiency would be 4.7%.", "The remaining notes are on the crystal's structure and ground state.", "The magnetic order is undecided, since the lowest states are too close to rank with confidence."]}, "run_times": {"this_property": ["HSE06 single point with band energies (11 atoms, 54 k-points, bands at 6 k-points, spin-polarised): 44 s on 16 vCPUs (Intel Xeon).", "r²SCAN+U single point with independent-particle optics, 2 runs (11 atoms, 384 k-points, spin-polarised): 52 s (1 k-point for the optics, 26 empty bands) and 6.0 min (41 empty bands, k·p interpolation between the k-points) on 16 vCPUs (AMD EPYC).", "Together these used 2.0 vCPU-hours."]}}